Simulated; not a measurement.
{"formula": "Fe2C", "space_group": "Pnnm", "property": "vacancy", "of": {"defect": "C vacancy", "charge": 0}, "method": {"name": "r²SCAN supercell, relaxed in a fixed cell", "program": "dft", "known_error": "In 25 pure metals the vacancy's energy was 0.3 eV from the measured one on average and up to 1.1 eV off; no alloy or metallic compound was checked, and of magnetic compounds only two oxides, whose O vacancies were 0.3 and 0.9 eV too high."}, "notes": ["It is in a ferromagnetic supercell of 72 atoms that repeats every 9.6 Å.", "The remaining notes are on the crystal's structure and ground state.", "r²SCAN puts the magnetic metals Cr, Fe and Co too low in energy beside many of their compounds, so one that has been made can seem unstable, most of all where that element is among its competing phases.", "r²SCAN can give a metal moments that are too large, or that the real one lacks, and can choose the wrong order."], "caution": "The crystal's structure or ground state is in some doubt; see the notes after the results.", "structure": {"cell": {"a": 4.215, "b": 4.815, "c": 2.798}, "sites": [["Fe", "4g", 0.2492, 0.3419, 0], ["C", "2a", 0, 0, 0]], "relaxed_in": "r²SCAN", "starting_structure": "a calculated one from the Materials Project"}, "values": {"formation_energy_with_its_atom_put_in_its_element_eV": -0.53, "the_same_with_no_atom_moved_eV": -0.34, "element_as": "graphite (space group P6_3/mmc)", "change_of_net_moment_muB": 2.7}, "ground_state": {"method": "r²SCAN", "program": "dft", "energy_above_hull_meV_per_atom": 199, "magnetic_order": "ferromagnetic", "kind_of_order_is_decided_in_this_method": false}, "notes_on_the_results": {"notes": ["Since its energy is below zero, the perfect crystal would give up some C to the element.", "Relaxing moves the nearest atoms: 6 Fe by 0.06 Å inwards on average.", "A learned potential (PET-OMat) gave DFT its first guess, and found no other low minimum by pushing the atoms around this vacancy.", "The remaining notes are on the crystal's structure and ground state.", "The magnetic order is undecided, since the lowest states are too close to rank with confidence."]}, "run_times": {"this_property": ["The learned potential PET-OMat, relaxations of a supercell with a vacancy (71 atoms, 1 defect position): 38 s on 16 vCPUs (AMD EPYC).", "r²SCAN relaxation in a fixed cell, 2 runs (3×3×3 k-mesh, spin-polarised, 4 steps): 79 s (71 atoms) and 84 s (72 atoms) on 16 vCPUs (Intel Xeon).", "r²SCAN single point, 3 runs (spin-polarised): from 16 s (6 atoms, 2,592 k-points) to 6.2 min (71 atoms, 6×6×6 k-mesh) on 16 vCPUs (Intel Xeon), summing to 7.8 min.", "r²SCAN single point (6 atoms, 324 k-points, spin-polarised): 6 s on 4 vCPUs (Intel Xeon).", "Together these used 3.0 vCPU-hours.", "Its runs, timed or not, include those on the perfect crystal, but not any shared ones behind its element's energy."]}}